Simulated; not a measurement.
{"formula": "Mg2Zr2GaAl", "space_group": "P-6m2", "property": "optical response and colour of a metal", "method": {"name": "r²SCAN", "program": "dft", "known_error": "In our tests on 21 metals, its reflectance near 633 nm missed the measured one by 4 percentage points in the median, but by 19 to 28 in copper, TiN and AuAl₂, and in an earlier test by 38 in VN."}, "notes": ["The spectrum is that of independent particles, without local fields or spin–orbit coupling. The free electrons' damping isn't calculated, but taken as 0.1 eV. The transitions between bands are smeared by 0.1 eV, and their lifetimes, which would smooth peaks and dips, are left out.", "A reflectance is a flat surface's at normal incidence, and the colour is that of its mirror reflection in daylight. They and ε are means over polarisations. The film is free-standing and has that mean ε, and the sunlight is AM1.5G. The sphere is far smaller than the wavelength, and a value for a range is a mean over photon energy.", "The lowest plasmon is taken as the first energy at which ε₁ rises through zero with an ε₂ under 2, or under 5 if that zero is sharp. The strongest peak of energy loss can lie far higher. Over 8 eV ε₁ often grazes zero, so the plasmon can be many eV wide, and another zero could have counted. Its energy hasn't been tested against measurement."], "structure": {"cell": {"a": 4.599, "c": 6.374}, "sites": [["Mg", "1a", 0, 0, 0], ["Mg", "1d", "1/3", "2/3", 0.5], ["Zr", "2i", "2/3", "1/3", 0.2452], ["Ga", "1b", 0, 0, 0.5], ["Al", "1c", "1/3", "2/3", 0]], "relaxed_in": "r²SCAN", "starting_structure": "a calculated one from the Open Quantum Materials Database"}, "values": {"unscreened_plasma_energy_of_free_electrons_eV": 2.35, "least_unscreened_plasma_energy_over_polarisations_eV": 2.15, "polarisation_of_plasmon_and_onset": "along c", "lowest_plasmon_eV": 15.07, "interband_onset_eV": null, "reflectance_percent": {"450 nm": 50, "550 nm": 48, "633 nm": 50, "650 nm": 51}, "permittivity_at_633_nm": {"ε1": 4.9, "ε2": 19}, "interband_ε2": {"0.5 eV": 52, "0.75 eV": 29, "1 eV": 30, "1.25 eV": 25, "1.5 eV": 23, "2 eV": 18, "3 eV": 15, "5 eV": 12}, "colour_CIELAB": {"L*": 76, "a*": 1, "b*": -1, "C*": 1}, "sunlight_absorbed_by_an_opaque_piece_percent": 47, "daylight_through_a_10_nm_film_percent": 24, "width_of_hyperbolic_range_eV": 0.0, "absorption_of_a_small_sphere_in_water_um2_per_um3": {"400 to 700 nm": 13, "700 to 1350 nm": 4.9}, "mean_interband_ε2_from_800_to_2500_nm": 29}, "ground_state": {"method": "r²SCAN", "program": "dft", "energy_above_hull_meV_per_atom": 110, "magnetic_order": "none"}, "notes_on_the_results": {"notes": ["The free electrons' plasma energy is 2.35 eV (2.2 across c and 2.7 along c). The plasmon is given for light polarised along c, where the crystal conducts best. That polarisation's ε₁ first rises through zero at 0.14 eV, but with an ε₂ of 224 that is too damped to count as a plasmon. The lowest zero that is sharp, or has little loss, is the plasmon at 15.07 eV.", "Up to 8 eV, the mean ε₂ of the transitions between bands has a local peak of 17 at 4.0 eV. For light polarised along c, the ε₂ of the transitions between bands is already over 1 at 0.3 eV, the lowest energy that is looked at, so no onset is given. A clear window, in which it stays under 1 just above the plasmon, is looked for only where the plasmon lies under 5 eV.", "At 633 nm, by axis, ε is 8.5 + 20i across c and −2.3 + 16i along c. Depending on the polarisation, it reflects 49% across c and 53% along c, a contrast of 5 points by the unrounded values.", "Between 0.5 and 5 eV, a small sphere of it in water absorbs with its most prominent peak at 4.72 eV, where its cross-section for each volume is 52 μm² per μm³ and ε is −2.6 + 9.2i for the polarisation that absorbs most. The sphere's plasmon needs ε₁ near −3.5 and a small ε₂.", "From 0.34 eV to 2.24 eV, ε₁ is negative for one polarisation and positive for another, and that is the widest of several such stretches. But to count as hyperbolic it has to be larger in size than ε₂ in both, and no such range is 0.05 eV wide. Within that stretch it comes nearest at 0.75 eV, where ε is 17 + 28i across c and −20 + 34i along c."]}, "run_times": {"this_property": ["r²SCAN single point with independent-particle optics (6 atoms, 700 k-points, 76 bands, k·p interpolation between the k-points): 32 s on 4 vCPUs (AMD EPYC)."]}}